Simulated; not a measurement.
{"formula": "V2RuIr", "space_group": "P2_1/m", "property": "Bader charges", "method": {"name": "r²SCAN, with Bader's analysis of the density", "program": "our DFT code", "known_error": "In our tests on over 100 crystals, our DFT code's and VASP's mean charges of an element differed by 0.01 e in the median, and by about 0.3 e at most, in perchlorates, where our DFT code's match a calculation with all the electrons."}, "notes": ["Sites are numbered by element in the order of the structure's list, and are given only where an element's atoms differ by 0.05 e or more.", "A Bader charge is not an oxidation state: in a salt it's usually smaller, and in an alloy it also counts how the atoms share the space.", "Our own script averages the atoms' charges, and gives any maximum of the density on a bond between two like atoms of a non-metal or metalloid to those atoms.", "Electrons between the atoms, as in an electride, count as an atom's unless the density has a maximum there.", "The values leave out spin–orbit coupling.", "The remaining notes are on the crystal's structure and ground state.", "r²SCAN can give a metal moments that are too large, or that the real one lacks, and can choose the wrong order."], "caution": "The crystal's structure or ground state is in some doubt; see the notes after the results.", "values": {"mean_charges_e": {"V": 1.14, "Ru": -0.87, "Ir": -1.4}, "charges_of_unlike_sites_e": {"V1": 1.05, "V2": 1.22}, "mean_basin_volumes_Å3": {"V": 9.2, "Ru": 16.8, "Ir": 19.2}}, "structure": {"cell": {"a": 5.171, "b": 4.105, "c": 5.18, "beta": 98.83}, "sites": [["V", "2e", 0.0929, 0.25, 0.4034], ["V", "2e", 0.6484, 0.25, 0.8288], ["Ru", "2e", 0.6005, 0.25, 0.3459], ["Ir", "2e", 0.1575, 0.25, 0.9088]], "relaxed_in": "r²SCAN", "starting_structure": "a calculated one from the Alexandria database"}, "ground_state": {"method": "r²SCAN", "program": "our DFT code", "energy_above_hull_meV_per_atom": 19, "magnetic_order": "ferromagnetic", "kind_of_order_is_decided_in_this_method": false}, "notes_on_the_results": {"notes": ["The remaining notes are on the crystal's structure and ground state.", "The magnetic order is undecided, since the lowest states are too close to rank with confidence."]}, "run_times": {"this_property": ["Our DFT code, r²SCAN single point with Bader charges (8 atoms, 768 k-points, spin-polarised): 51 s on 16 vCPUs (AMD EPYC)."]}}